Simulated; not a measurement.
{"formula": "Rh2Te", "space_group": "Pnma", "property": "band gap", "method": {"name": "HSE06, without phonons or spin–orbit coupling, but for the values that name the coupling", "program": "dft", "known_error": "In our tests HSE06 closed several narrow gaps, of up to 0.3 eV, and an optical one of 0.75 eV. A zero can also be false where the real crystal has a lower symmetry."}, "notes": ["The calculation keeps the crystal's symmetry, so it could miss a gap that needs orbitals or charges to order, or atoms to pair."], "structure": {"cell": {"a": 6.726, "b": 3.835, "c": 7.836}, "sites": [["Rh", "4c", 0.0359, 0.25, 0.1552], ["Rh", "4c", 0.1302, 0.25, 0.5767], ["Te", "4c", 0.2471, 0.25, 0.8783]], "relaxed_in": "r²SCAN", "starting_structure": "a calculated one from the Alexandria database"}, "values": {"band_gap_eV": 0.0, "band_gap_with_spin_orbit_eV": 0.0}, "measured": ["Measured on Rh2Te (phase not stated): band gap 0 eV (a metal, no gap)."], "ground_state": {"method": "r²SCAN", "program": "dft", "energy_above_hull_meV_per_atom": 88, "band_gap_eV": 0.0, "band_gap_with_spin_orbit_eV": 0.0, "magnetic_order": "none"}, "notes_on_the_results": {"notes": ["The valence and conduction bands overlap, by at least 0.50 eV.", "When HSE06 is made self-consistent with spin–orbit coupling, any gap is still under 0.05 eV."]}, "run_times": {"this_property": ["HSE06 single point with band energies (12 atoms, 72 k-points, bands at 10 k-points): 28 s on 16 vCPUs (AMD EPYC).", "HSE06 single point (12 atoms, 72 k-points): 17 s on 16 vCPUs (AMD EPYC).", "HSE06+SOC single point with band energies (12 atoms, 72 k-points, bands at 2 k-points): 8.1 min on 32 vCPUs (Intel Xeon).", "Together these used 4.5 vCPU-hours."]}}